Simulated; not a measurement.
{"formula": "ZrO2", "space_group": "Pca2_1", "property": "a dopant's or impurity's charge states, levels and formation energy", "of": {"defect": "Hf on Zr's site"}, "series": ["Guests on Zr's site in ZrO2 (Pca2_1)", "Hf on Zr's site in different crystals"], "results": {"r²SCAN": {"method": {"name": "r²SCAN supercell at one k-point, searched from several starting structures in PBEsol, corrected for its size, and set against HSE06's band edges, with the energies of the states that are stable or nearly so from a larger supercell of 192 atoms", "program": "VASP 6.6.1 for the supercells and the alignment of the band edges, and our DFT code for the host's permittivities, gap in HSE06 and competing phases, with our own scripts for the search, the relaxations and the size correction", "known_error": "As it's run here, against 33 measured levels of 4d and 5d metals on a site (21 in Si or Ge), this method was 0.18 eV off on average, or 14% of the gap (35% at worst), and mostly too high, where guessing mid-gap is 26% off. Any that it didn't find in the gap (5) count as at its edge. That passed our mark. The tests of the method as it's run here weren't blind: the calculation, and our rules for which values count, were refined after results on those cases had been seen, though nothing was fitted to them. Formation energies were checked only for 8 interstitial 3d metals in Si, and were 0.43 eV (16%) from measured ones on average, and mostly too low.", "formation_energies": "They are VASP's, all raised by 0.21 eV, which is our DFT code's difference from it on single points at a charge of 0, each with its own elements. That is because VASP's PAW files here are lighter."}, "values": {"host_band_gap_in_HSE06_eV": 5.5, "stable_charges": [0], "further_charges_may_be_stable": true, "transition_levels": [], "formation_energy_with_fermi_level_at_valence_band_top_eV": {"0": 0.07}, "formation_energy_with_fermi_level_in_mid_gap_eV": 0.07, "growth_for_these_energies": {"favours_the_defect": "most", "chemical_potentials_from_elements_at_0_K_eV": {"Hf": -0.68, "Zr": -0.46}, "in_equilibrium_with": ["solid HfO₂ from the Materials Project"]}}, "bader_charges": {"method": "Bader's partition of r²SCAN's density in our DFT code, on VASP's structures and spins, in units of e. They are usually much smaller than formal charges.", "by_the_cell's_charge": {"+2": {"guest": 2.71, "atom_that_it_replaces": 2.69, "nearest_neighbours": [{"element": "O", "count": 7, "mean_charge": -1.17, "in_the_perfect_crystal": -1.35}]}, "0": {"guest": 2.73, "atom_that_it_replaces": 2.69, "nearest_neighbours": [{"element": "O", "count": 7, "mean_charge": -1.35, "in_the_perfect_crystal": -1.35}]}}}, "second_code": {"method": "Our DFT code repeated the stable states in r²SCAN as single points on VASP's structures and spins, with its own PAW files and its own energies of the elements. It then searched each for a lower electronic state, with the spin free and the atoms held. The structures, the band edges, any change in a larger supercell and any hydrogen-like estimate are taken from the first calculation, so those aren't checked.", "formation_energy_from_the_elements_in_mid_gap": {"dft_eV": -0.15, "difference_as_percent": 58.5}, "search_by_charge": {"+2": "It found no state more than 0.05 eV lower.", "0": "It found no state more than 0.05 eV lower."}}}, "HSE06": {"method": {"name": "HSE06 supercell at one k-point, with the atoms relaxed from where r²SCAN left them after a search in PBEsol, and corrected for its size, with r²SCAN's changes of energy in a larger supercell of 192 atoms", "program": "Our DFT code, after the semilocal runs in VASP 6.6.1, with our own scripts for the search, the relaxations and the size correction", "known_error": "As it's run here, against 33 measured levels of 4d and 5d metals on a site (21 in Si or Ge), this method was 0.12 eV off on average, or 10% of the gap (32% at worst), and mostly too high, where guessing mid-gap is 26% off. Any that it didn't find in the gap (6) count as at its edge. That passed our mark. The tests of the method as it's run here weren't blind: the calculation, and our rules for which values count, were refined after results on those cases had been seen, though nothing was fitted to them."}, "values": {"host_band_gap_eV": 5.53, "stable_charges": [0], "further_charges_may_be_stable": true, "transition_levels": []}}, "DD-RSH-CAM": {"method": {"name": "DD-RSH-CAM supercell at one k-point, with the atoms relaxed from where r²SCAN left them after a search in PBEsol, and corrected for its size, with r²SCAN's changes of energy in a larger supercell of 192 atoms", "program": "Our DFT code, after the semilocal runs in VASP 6.6.1, with our own scripts for the search, the relaxations and the size correction", "known_error": "As it's run here, against 31 measured levels of 4d and 5d metals on a site (21 in Si or Ge), this method was 0.17 eV off on average, or 13% of the gap (32% at worst), and mostly too high, where guessing mid-gap is 25% off. Any that it didn't find in the gap (6) count as at its edge. That passed our mark. It gave no value for 2 more. The tests of the method as it's run here weren't blind: the calculation, and our rules for which values count, were refined after results on those cases had been seen, though nothing was fitted to them."}, "values": {"host_band_gap_eV": 6.48, "stable_charges": [0], "further_charges_may_be_stable": true, "transition_levels": []}}}, "formation_energy_from_the_elements_in_mid_gap": {"about": "The guest comes from its element at 0 K, and any atom that it replaces returns to its own, so no compound limits their chemical potentials. The Fermi level is in the middle of HSE06's gap, and each method has its own lowest charge there. The elements have r²SCAN's structures and magnetic orders in each method, but for weak moments and moves worth under 0.05 eV, and any change that r²SCAN found in a larger supercell is added in each. Unless it's noted otherwise, the r²SCAN and rev-vdW-DF2 values are VASP's, shifted by our DFT code's difference from it on single points in r²SCAN. The HSE06 value comes from the same code and supercells as its levels, with no dispersion forces. The rev-vdW-DF2 value comes from single points in VASP on r²SCAN's structures and spins, at each charge within 0.5 eV of the lowest in r²SCAN. HSE06's and rev-vdW-DF2's formation energies haven't been checked against measurements. HSE06's value rests on elemental Hf and Zr, and a hybrid is poorly suited to a metal with partly filled d bands. The shift of VASP's values is 0.21 eV upwards.", "r²SCAN": {"program": "VASP, shifted towards our DFT code", "charge": 0, "energy_eV": -0.15}, "HSE06": {"program": "our DFT code", "charge": 0, "energy_eV": -0.1, "by_charge_with_fermi_level_at_valence_band_top_eV": {"0": -0.1}}, "rev-vdW-DF2": {"program": "VASP, shifted towards our DFT code", "charge": 0, "energy_eV": -0.1}, "agreement": {"on_the_sign": "too near zero to tell", "spread_eV": 0.05, "spread_as_percent_of_the_mean_size": 43}}, "explaining_quantities": {"about": "These are for the first supercell, and the charges that came out stable, except those whose energy is only an estimate. Each functional relaxes from the last one's structure, and stops once it's predicted to gain under 8 meV more (16 in r²SCAN, after its first step), so distances may be a few hundredths of an Å off its own minimum, or still the last one's. One k-point can split bonds that should be equal, by as much as 6% for a soft centre in a narrow gap, and so a splitting of that size doesn't show a real distortion. A guest's move off its site may be false too. Orbitals are Kohn–Sham ones at the supercell's one k-point, which misses the band edges, and count from that functional's own valence-band top with no correction for the cell's charge, so they aren't transition levels. The nearest atoms needn't all be bonded.", "host_band_edges_on_r²SCAN's_structure_with_the_mean_potentials_aligned": {"r²SCAN": {"valence_band_top_eV": 0.0, "conduction_band_bottom_eV": 4.39}, "HSE06": {"valence_band_top_eV": -0.73, "conduction_band_bottom_eV": 4.77}}, "host_static_permittivity_in_r²SCAN_principal_values": [21.9, 27.6, 28.1], "r²SCAN": {"moments_and_shares": "within VASP's atomic spheres", "nearest_atoms_of_the_replaced_atom_Å": {"O": [2.04, 2.13, 2.14, 2.16, 2.16, 2.26, 2.26]}, "by_charge": {"+2": {"is_settled": false, "no_atom_moved_in_this_functional": true, "nearest_atoms_Å": {"O": [2.0, 2.05, 2.08, 2.1, 2.14, 2.17, 2.27]}, "guest_off_its_site_Å": 0.3, "largest_move_of_a_host_atom_Å": 0.9, "the_cell's_moment_μB": 0, "highest_filled_orbital": {"eV": -0.08, "percent_on_the_guest": 0}, "lowest_empty_orbital": {"eV": 3.25, "percent_on_the_guest": 2}}, "0": {"no_atom_moved_in_this_functional": true, "nearest_atoms_Å": {"O": [2.03, 2.11, 2.13, 2.13, 2.14, 2.24, 2.25]}, "guest_off_its_site_Å": 0.01, "largest_move_of_a_host_atom_Å": 0.02, "the_cell's_moment_μB": 0, "highest_filled_orbital": {"eV": -0.09, "percent_on_the_guest": 0}, "lowest_empty_orbital": {"eV": 4.43, "percent_on_the_guest": 0}}}}, "HSE06": {"moments_and_shares": "Hirshfeld's and Voronoi's, in our DFT code", "nearest_atoms_of_the_replaced_atom_Å": {"O": [2.04, 2.13, 2.13, 2.15, 2.16, 2.26, 2.29]}, "by_charge": {"+2": {"is_settled": false, "nearest_atoms_Å": {"O": [2.0, 2.06, 2.07, 2.1, 2.14, 2.19, 2.29]}, "guest_off_its_site_Å": 0.3, "largest_move_of_a_host_atom_Å": 0.95, "the_cell's_moment_μB": 0, "highest_filled_orbital": {"eV": -0.09, "percent_on_the_guest": 0}, "lowest_empty_orbital": {"eV": 5.16, "percent_on_the_guest": 2}}, "0": {"nearest_atoms_Å": {"O": [2.05, 2.13, 2.13, 2.14, 2.16, 2.25, 2.28]}, "guest_off_its_site_Å": 0.01, "largest_move_of_a_host_atom_Å": 0.01, "the_cell's_moment_μB": 0, "highest_filled_orbital": {"eV": -0.1, "percent_on_the_guest": 0}, "lowest_empty_orbital": {"eV": 5.57, "percent_on_the_guest": 0}}}}, "DD-RSH-CAM": {"moments_and_shares": "Hirshfeld's and Voronoi's, in our DFT code", "nearest_atoms_of_the_replaced_atom_Å": {"O": [2.04, 2.12, 2.12, 2.13, 2.17, 2.26, 2.32]}, "by_charge": {"+2": {"is_settled": false, "nearest_atoms_Å": {"O": [2.0, 2.05, 2.06, 2.09, 2.13, 2.22, 2.31]}, "guest_off_its_site_Å": 0.3, "largest_move_of_a_host_atom_Å": 0.98, "the_cell's_moment_μB": 0, "highest_filled_orbital": {"eV": -0.08, "percent_on_the_guest": 0}, "lowest_empty_orbital": {"eV": 6.21, "percent_on_the_guest": 2}}, "0": {"nearest_atoms_Å": {"O": [2.04, 2.11, 2.12, 2.12, 2.17, 2.25, 2.32]}, "guest_off_its_site_Å": 0.01, "largest_move_of_a_host_atom_Å": 0.01, "the_cell's_moment_μB": 0, "highest_filled_orbital": {"eV": -0.11, "percent_on_the_guest": 0}, "lowest_empty_orbital": {"eV": 6.52, "percent_on_the_guest": 0}}}}}, "structure": {"host": {"relaxed_in": "r²SCAN", "relaxed_by": "our DFT code", "cell": {"a": 5.286, "b": 5.072, "c": 5.097}, "sites": [["Zr", "4a", 0.0306, 0.2335, 0], ["O", "4a", 0.1342, 0.4323, 0.3583], ["O", "4a", 0.2294, 0.9637, 0.7512]], "starting_structure": "a calculated one from the Materials Project"}, "defect_in_r²SCAN": {"supercell_vectors_Å": [[10.572, 0.0, 0.0], [5.286, -10.144, 0.0], [5.286, 0.0, -10.195]], "the_16_nearest_atoms_from_the_guest_by_charge_Å": {"+2, not settled": [["O", -1.38, -0.82, 1.19], ["O", 0.02, 1.79, -1.0], ["O", 1.3, -1.15, 1.13], ["O", 1.11, -1.09, -1.41], ["O", 0.56, 1.2, 1.69], ["O", -1.55, -0.67, -1.36], ["O", 1.49, 1.44, -0.92], ["O", -1.99, 1.87, 1.51], ["O", -0.82, -3.03, -0.84], ["Zr", -0.31, -2.17, 2.47], ["Zr", 2.35, 0.27, 2.41], ["Zr", -2.65, -2.12, -0.14], ["Zr", -0.29, -2.1, -2.7], ["Zr", 2.7, -2.13, -0.16], ["Zr", 2.36, 0.22, -2.79], ["Zr", -0.3, 2.94, 2.38]], "0": [["O", -0.88, 1.68, -0.72], ["O", -1.38, -0.98, 1.27], ["O", 1.04, -1.36, -1.26], ["O", 0.53, 1.01, 1.8], ["O", 1.75, 1.0, -0.72], ["O", 1.25, -1.36, 1.27], ["O", -1.59, -0.98, -1.26], ["O", -2.11, 1.71, 1.83], ["Zr", 2.31, 0.01, 2.54], ["Zr", 2.31, 0.0, -2.55], ["O", 0.54, 1.01, -3.28], ["Zr", -0.33, -2.36, 2.54], ["Zr", -0.33, -2.36, -2.55], ["Zr", 2.63, -2.37, 0.0], ["Zr", -2.65, -2.36, -0.01], ["O", -0.88, -3.37, -0.73]]}}}, "notes": {"on all the methods": ["Charges from +2 to −2 were calculated, in a supercell of 96 atoms whose images lie 10.6 Å apart. There, at one mean-value k-point, away from Γ, VASP relaxed 59 defect structures with PBEsol, and then, with r²SCAN, the best at each charge that the defect held. A relaxation stops, often at its first step in the second functional, once it is predicted to gain under 4 meV more in the first or 8 meV in the second (16 after its first step), and that gain is counted. One that runs out of steps may have up to 50 meV left. The size correction (after Kumagai and Oba) uses a static permittivity of 22 to 28 by axis. Of the structures in PBEsol, 16 began from random distortions, at charges of +2 and 0, and ten of these came to no usable end. Where PBEsol left other forms near the best there, the lowest few were relaxed in r²SCAN too. That stage found no clearly lower state that is counted.", "An electron that might trap itself beside it wasn't sought.", "This Hf has no valence electron left to give once the defect's charge is 0, so at +2 the further holes are on the host's atoms.", "Only the nearest neighbours are listed, so longer bonds may be left out.", "Every value leaves out spin–orbit coupling, which in r²SCAN hardly changes the host's gap. It is strong in the 5d shell of Hf, so any level or spin that involves that shell is less sure.", "The host was relaxed with its symmetry kept. On a coarser k-mesh that both codes took, VASP's gap with the supercell's PAW files differs from our DFT code's in HSE06 by +0.004 eV (+0.1%), and in DD-RSH-CAM by +0.013 eV (+0.2%).", "DD-RSH-CAM's share of exact exchange comes from the electronic permittivity in r²SCAN, and wasn't made self-consistent. Fitted to the screening in the random-phase approximation on r²SCAN's bands, its inverse range is 1.49 Å⁻¹.", "The search can still miss a lower structure. In 91 settled defects of a random sample, twelve further random starting structures at each charge that they held lowered the least energy at some Fermi level by over 0.1 eV in 11, in r²SCAN's first supercell. The median of those falls was 0.4 eV (17% of the gap), and the largest 1.9 eV. Counting unstable charges too, 27 of 424 states fell by over 0.1 eV. This record's values include no such further random structures.", "To scale any error here, 0.1 eV is 1.8% of this crystal's gap in HSE06. The tests and other runs of ours that the methods' notes cite mostly used earlier builds of the programs."], "on r²SCAN": ["Aligned by the mean electrostatic potential, HSE06's valence-band top lies 0.73 eV below r²SCAN's, and its conduction-band bottom 0.38 eV above r²SCAN's, whose gap is 4.39 eV with the supercell's settings. Unless it is said below, a deep level stays put while those edges move, so its depth changes by that edge's shift.", "With r²SCAN, VASP also relaxed the states that are stable or nearly so in a larger supercell, of 192 atoms whose images lie 14.4 Å apart, and corrected them likewise. That changed their energies by +0.01 eV at +2, +0.01 eV at +1 with the hole trapped and 0.00 eV at 0. The results include those changes, while the structures and the relaxation that follows a capture are the first cell's. Any other charge takes the change of the nearest one that was repeated without a trapped carrier. Counting from the valence-band top, the first cell alone gave (+2/+1) at 0.59 eV; (+1/0) at 0.59 eV. Not all of that is settled.", "At a charge of 0, it has 7 O at 2.03 to 2.25 Å, where Zr had 7 O at 2.04 to 2.27 Å. At a charge of +2, it has 7 O at 2.00 to 2.27 Å, where Zr had 7 O at 2.04 to 2.27 Å, and lies 0.3 Å off the site, and one O atom has moved 0.9 Å off its site, and two O have formed a bond of 1.52 Å.", "The following capture's numbers are only for information, and aren't settled, since the energy of one of its two charges isn't. At a charge of +1 the defect can capture an electron from the conduction-band bottom, which frees 4.91 eV. The atoms then move, by 2.6 amu^½ Å in mass-weighted distance, and give 1.03 eV to phonons, so the emission peaks at 3.88 eV. Of that relaxation, 0.29 eV is the correction for the cell's size, mostly for the ions' polarisation beyond it. The motion and its forces are only those within the cell. By the forces that set off that motion, the phonons' mean energy is 52 meV, and so the Huang–Rhys factor is 20. That makes the band 0.54 eV wide at half its height in the cold, and 0.62 eV at 300 K. The two states' parabolas cross 3.7 eV up, which is the classical barrier to capture without light. Any error in HSE06's gap passes into these energies. This capture is at the level (+1/0), 0.59 eV above the valence-band top and 4.91 eV below the conduction-band bottom. That isn't among the levels above, since the state at a charge of +1 misses being stable by 0.00 eV where it comes nearest. In that state the hole traps itself. 67% of its orbital is on one O, with 16% in all on two more O nearby. The first O's bond to Hf, of 2.03 Å, lengthens by 0.09 Å, and its 2 bonds to Zr, of 2.16 Å, lengthen by 0.12 Å.", "Where Hf has a partly filled d or f shell, its levels are less sure, since r²SCAN misplaces such a shell.", "At a charge of +2, some of the holes are in a bond between the host's own O atoms. In r²SCAN the lowest such bond that we found in the perfect crystal, calculated likewise, has its own level (+2/0) 0.56 eV above the valence-band top. The defect's state in r²SCAN lies only 0.07 eV lower than it would with such holes in such bonds far away, so they are taken as the host's, and that method counts no charge from +2 up. Whether a charge more positive than 0 is stable isn't known, since that turns on an energy that this method can't give.", "These numbers aren't settled, and are only for information. With the Fermi level at the valence-band top, the formation energy came out at −1.11 eV at a charge of +2 and −0.52 eV at +1. Counted from the valence-band top, the runs put the level (+2/0) at 0.59 eV.", "O₂ is taken as no richer than at 1000 K and 1 bar, and all else is at 0 K.", "HSE06 often makes so wide a gap too narrow, by a few tenths of an eV or, in the widest, by over 2 eV, so levels may lie further from one edge or both than is given, and one just inside the true gap may be missed. The edges' error also passes into the formation energies of charged states, and of those with a shallow or localised carrier.", "The chemical potentials rest on energies at 0 K in r²SCAN, by our DFT code, of the elements, the host and any competing phases, each relaxed within its symmetry and searched for lower magnetic states in small cells. Those phases were picked from lists of known and predicted crystals by earlier calculations and learned potentials' estimates, so one may have been missed. Unmeasured cells that seem to be only the host with a little of the guest weren't counted.", "The formation energy depends only on the difference between the two chemical potentials, and other pairs may give the same."], "on HSE06": ["Our DFT code then relaxed the perfect cell and three of the defect's structures in HSE06, on the same lattice. The perfect cell's atoms moved by up to 0.02 Å, which gained 0.05 eV, and the defect's structures were given the same moves beforehand. The valence-band top and the gap of 5.53 eV are HSE06's by our DFT code for the crystal's own cell, whose atoms were relaxed likewise, but on a k-mesh and with its symmetry kept. That widened the gap by 0.03 eV.", "At a charge of +2, some of the holes are in a bond between the host's own O atoms. In HSE06 the lowest such bond that we found in the perfect crystal, calculated likewise, has its own level (+2/0) 0.73 eV above the valence-band top. The defect's state in HSE06 lies about as low as it would with such holes in such bonds far away, so they are taken as the host's, and that method counts no charge from +2 up. Whether a charge more positive than 0 is stable isn't known.", "At each structure's end our DFT code searched for a lower electronic state, with the net spin free. The atoms were held in that search, so it can miss a state that is lower only once they have moved. For the states that count it found none more than 0.03 eV lower.", "With r²SCAN, VASP also relaxed the states that are stable or nearly so in a larger supercell, of 192 atoms whose images lie 14.4 Å apart, and corrected them likewise. That changed their energies by +0.01 eV at +2, +0.01 eV at +1 and 0.00 eV at 0. HSE06 wasn't run in that cell, and its energies at those charges are given the same changes. Any other charge takes the change of the nearest one that was repeated without a trapped carrier. Where its own hole is spread and not trapped, that state takes the change of the one without it.", "As the Fermi level rises through the gap, the defect's charge seems to go from +2 to 0. (+2/0) isn't settled, and came out 0.73 eV above the valence-band top and 4.79 eV below the conduction-band bottom. It takes more than one electron at once (negative U), and there the charge +1 lies 0.34 eV higher. No negative state was found to be stable in the gap.", "Counting from the valence-band top, the study from r²SCAN's energies, in HSE06's gap of 5.50 eV on r²SCAN's structure, has (+2/0) at 0.59 eV. Not all of that study's levels are settled.", "At a charge of 0, it has 7 O at 2.05 to 2.28 Å, where Zr had 7 O at 2.04 to 2.29 Å. At a charge of +2, it has 7 O at 2.00 to 2.29 Å, where Zr had 7 O at 2.04 to 2.29 Å, and lies 0.3 Å off the site, and one O atom has moved 0.9 Å off its site, and two O have formed a bond of 1.46 Å.", "The defect's own relaxation in HSE06 gained 0.06 eV at +2, 0.03 eV at +1 and 0.01 eV at 0.", "The following capture's numbers are only for information, and aren't settled, since one of its two states isn't counted as stable. At a charge of +2 the defect can capture an electron from the conduction-band bottom, which frees 4.46 eV. The atoms then move, by 5.7 amu^½ Å in mass-weighted distance, and give 4.06 eV to phonons, so the emission peaks at 0.40 eV. Of that relaxation, 0.26 eV is the correction for the cell's size, mostly for the ions' polarisation beyond it. The motion and its forces are only those within the cell. By the forces that set off that motion, the phonons' mean energy is 55 meV, and so the Huang–Rhys factor is 74. That makes the band 1.11 eV wide at half its height in the cold, and 1.25 eV at 300 K. The two states' parabolas cross 0.01 eV up, which is the classical barrier to capture without light. Any error in HSE06's gap passes into these energies. This capture is at the level (+2/+1), 1.07 eV above the valence-band top and 4.46 eV below the conduction-band bottom. That isn't among the levels above, since the state at a charge of +1 misses being stable by 0.34 eV where it comes nearest. In that state, with one unpaired electron and 74% of the atoms' spin on one O, it has 7 O at 2.09 to 2.24 Å, where Zr had 7 O at 2.04 to 2.29 Å.", "Where Hf has a partly filled d or f shell, its levels are less sure, since its starting structures and spins come from semilocal functionals, and a hybrid too can misplace such a shell.", "HSE06 often makes so wide a gap too narrow, by a few tenths of an eV or, in the widest, by over 2 eV, so levels may lie further from one edge or both than is given, and one just inside the true gap may be missed."], "on DD-RSH-CAM": ["Our DFT code then relaxed the perfect cell and three of the defect's structures in DD-RSH-CAM, on the same lattice. The perfect cell's atoms moved by up to 0.06 Å, which gained 0.20 eV, and the defect's structures were given the same moves beforehand. The valence-band top and the gap of 6.48 eV are DD-RSH-CAM's by our DFT code for the crystal's own cell, whose atoms were relaxed likewise, but on a k-mesh and with its symmetry kept. That widened the gap by 0.08 eV. DD-RSH-CAM's share of exact exchange falls from 100% at short range to 20% at long range, which is the inverse of the crystal's electronic permittivity, and is half way between at 0.3 Å. Where a band edge is made of d levels whose shell isn't full, DD-RSH-CAM's gap can be far too wide: by 1 to 3 eV in the monoxides from MnO to NiO (Liu et al., 2020, J. Phys.: Condens. Matter 32, 015502). In our tests it is 0.7 eV too wide in TiO₂, whose shell is empty, and in LiCoO₂, whose cobalt has no moment, it is 6.5 eV where HSE06 gives 4.2.", "At a charge of +2, some of the holes are in a bond between the host's own O atoms. In DD-RSH-CAM the lowest such bond that we found in the perfect crystal, calculated likewise, has its own level (+2/0) 1.41 eV above the valence-band top. The defect's state in DD-RSH-CAM lies about as low as it would with such holes in such bonds far away, so they are taken as the host's, and that method counts no charge from +2 up. Whether a charge more positive than 0 is stable isn't known.", "At each structure's end our DFT code searched for a lower electronic state, with the net spin free. The atoms were held in that search, so it can miss a state that is lower only once they have moved. For the states that count it found none more than 0.03 eV lower.", "With r²SCAN, VASP also relaxed the states that are stable or nearly so in a larger supercell, of 192 atoms whose images lie 14.4 Å apart, and corrected them likewise. That changed their energies by +0.01 eV at +2, +0.01 eV at +1 and 0.00 eV at 0. DD-RSH-CAM wasn't run in that cell, and its energies at those charges are given the same changes. Any other charge takes the change of the nearest one that was repeated without a trapped carrier. Where its own hole is spread and not trapped, that state takes the change of the one without it.", "As the Fermi level rises through the gap, the defect's charge seems to go from +2 to 0. (+2/0) isn't settled, and came out 1.41 eV above the valence-band top and 5.06 eV below the conduction-band bottom. It takes more than one electron at once (negative U), and there the charge +1 lies 0.21 eV higher. No negative state was found to be stable in the gap.", "Counting from the valence-band top, the study from r²SCAN's energies, in HSE06's gap of 5.5 eV, has (+2/0) at 0.59 eV. That puts (+2/0) 4.91 eV below HSE06's conduction-band bottom. Not all of that study's levels are settled.", "At a charge of 0, it has 7 O at 2.04 to 2.32 Å, where Zr had 7 O at 2.03 to 2.33 Å. At a charge of +2, it has 7 O at 2.00 to 2.31 Å, where Zr had 7 O at 2.03 to 2.33 Å, and lies 0.3 Å off the site, and one O atom has moved 1.0 Å off its site, and two O have formed a bond of 1.45 Å.", "The defect's own relaxation in DD-RSH-CAM gained 0.10 eV at +2, 0.06 eV at +1 and 0.02 eV at 0.", "The following capture's numbers are only for information, and aren't settled, since one of its two states isn't counted as stable. At a charge of +2 the defect can capture an electron from the conduction-band bottom, which frees 4.85 eV. The atoms then move, by 5.7 amu^½ Å in mass-weighted distance, and give 4.28 eV to phonons, so the emission peaks at 0.57 eV. Of that relaxation, 0.27 eV is the correction for the cell's size, mostly for the ions' polarisation beyond it. The motion and its forces are only those within the cell. By the forces that set off that motion, the phonons' mean energy is 48 meV, and so the Huang–Rhys factor is 89. That makes the band 1.07 eV wide at half its height in the cold, and 1.25 eV at 300 K. The two states' parabolas cross 0.02 eV up, which is the classical barrier to capture without light. Any error in DD-RSH-CAM's gap passes into these energies. This capture is at the level (+2/+1), 1.63 eV above the valence-band top and 4.85 eV below the conduction-band bottom. That isn't among the levels above, since the state at a charge of +1 misses being stable by 0.21 eV where it comes nearest. In that state, with one unpaired electron and 81% of the atoms' spin on one O, it has 7 O at 2.07 to 2.26 Å, where Zr had 7 O at 2.03 to 2.33 Å.", "Where Hf has a partly filled d or f shell, its levels are less sure, since its starting structures and spins come from semilocal functionals, and a hybrid too can misplace such a shell."]}, "run_times": ["HSE06 single point, with a search for lower states, in our DFT code, 2 runs (96 atoms): 512 to 775 s each on 8 vCPUs (AMD EPYC).", "HSE06 relaxation, with a search for lower states, in our DFT code (96 atoms): 405 s on 8 vCPUs (AMD EPYC).", "HSE06 band edges of the host in our DFT code (12 atoms): 16 s on 16 vCPUs (AMD EPYC).", "HSE06 relaxation of the host's own cell in our DFT code (12 atoms): 37 s on 8 vCPUs (AMD EPYC).", "HSE06 band edges of the host in our DFT code (12 atoms): 73 s on 8 vCPUs (Intel Xeon).", "HSE06 relaxation, with a search for lower states, in our DFT code, 3 runs (96 atoms): 18 to 27 s each on one H200.", "DD-RSH-CAM single point, with a search for lower states, in our DFT code, 2 runs (96 atoms): 825 to 1,059 s each on 8 vCPUs (AMD EPYC).", "DD-RSH-CAM relaxation, with a search for lower states, in our DFT code (96 atoms): 855 s on 8 vCPUs (AMD EPYC).", "DD-RSH-CAM band edges of the host in our DFT code (12 atoms): 26 s on 16 vCPUs (AMD EPYC).", "DD-RSH-CAM relaxation of the host's own cell in our DFT code (12 atoms): 79 s on 8 vCPUs (AMD EPYC).", "DD-RSH-CAM band edges of the host in our DFT code (12 atoms): 36 s on 8 vCPUs (AMD EPYC).", "DD-RSH-CAM relaxation, with a search for lower states, in our DFT code, 3 runs (96 atoms): 31 to 47 s each on one H200.", "HSE06 single point of a reference in our DFT code, 2 runs (2 atoms): 41 to 61 s each on 8 vCPUs (AMD EPYC).", "r²SCAN single point, with a search for lower states, in our DFT code, 3 runs (96 atoms): 66 to 240 s each on 8 vCPUs (AMD EPYC, Intel Xeon).", "r²SCAN single point of a reference in our DFT code, 2 runs (2 atoms): 7 to 8 s each on 8 vCPUs (AMD EPYC)."]}